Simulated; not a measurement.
{"formula": "Ba2BiScO5", "space_group": "Cmc2_1", "property": "Seebeck coefficient against doping and temperature", "of": {"carriers": "holes"}, "method": {"name": "Boltzmann equation at a constant relaxation time, on r²SCAN's bands with spin–orbit coupling", "program": "The DFT code and BoltzTraP2 26.3.1", "known_error": "In our only tests with gaps over 1 eV in r²SCAN, on three oxides and TiCoSb, whose gaps reach 2.2 eV, it fell short of all 14 measured coefficients, typically by a third. Our checks add no k-points between the lines that a note describes, so a value can occasionally be off by several times what they show, above all where many bands cross near an edge, as in a supercell."}, "notes": ["Each mass is that of one parabolic band with as many holes and the same conductivity or Seebeck coefficient.", "The values without an axis are for grains of all orientations side by side.", "While one sign of carrier conducts, the coefficient depends on how the relaxation time changes with energy, and not on its length. The second set of values has scattering in proportion to the density of states, which in doped crystals missed measurements by more, nearly always falling short, and sometimes had the wrong sign.", "Doping only moves the Fermi level in the static crystal's bands, which is crude at 10²¹ per cm³. Phonon drag and polarons are left out, and whether the crystal can be so doped or so heated isn't calculated.", "The remaining notes are on the crystal's structure and ground state.", "With spin–orbit coupling a gap in r²SCAN is usually too narrow, so it needn't be nearer the real one than the gap without."], "caution": "Some of these results are doubtful; see the notes after them.", "structure": {"cell": {"a": 3.636, "b": 15.029, "c": 11.19}, "sites": [["Ba", "4a", 0, 0.1057, 0], ["Ba", "4a", 0, 0.1351, 0.3874], ["Bi", "4a", 0, 0.2118, 0.6801], ["Sc", "4a", 0, 0.4712, 0.2291], ["O", "4a", 0, 0.0655, 0.6557], ["O", "4a", 0, 0.286, 0.0397], ["O", "4a", 0, 0.3293, 0.3048], ["O", "4a", 0, 0.3995, 0.6796], ["O", "4a", 0, 0.4932, 0.8986]], "relaxed_in": "r²SCAN", "starting_structure": "a calculated one from the Alexandria database"}, "values": {"net_doping_per_cm3": [1e+18, 1e+19, 1e+20, 1e+21], "seebeck_coefficient_microvolt_per_K": {"300 K": [776, 578, 380, 188], "600 K": [828, 630, 431, 231], "900 K": [842, 643, 445, 243]}, "seebeck_coefficient_with_scattering_by_density_of_states_microvolt_per_K": {"300 K": [767, 568, 372, 194], "600 K": [856, 658, 460, 264], "900 K": [881, 683, 484, 285]}, "seebeck_coefficient_by_axis_microvolt_per_K": {"a": {"300 K": [796, 597, 399, 205], "600 K": [833, 635, 436, 234], "900 K": [840, 642, 443, 240]}, "b": {"300 K": [816, 618, 420, 226], "600 K": [858, 660, 461, 259], "900 K": [863, 665, 466, 263]}, "c": {"300 K": [726, 528, 329, 128], "600 K": [770, 571, 372, 171], "900 K": [797, 599, 400, 200]}}, "conductivity_over_relaxation_time_1e18_per_ohm_m_s": {"300 K": [0.0037, 0.037, 0.37, 3.6], "600 K": [0.0033, 0.033, 0.33, 3.2], "900 K": [0.003, 0.03, 0.3, 3.0]}, "conductivity_over_relaxation_time_by_axis_1e18_per_ohm_m_s": {"a": {"300 K": [0.0043, 0.043, 0.43, 4.3], "600 K": [0.0042, 0.042, 0.42, 4.2], "900 K": [0.0039, 0.039, 0.39, 3.8]}, "b": {"300 K": [0.003, 0.03, 0.3, 3.1], "600 K": [0.0035, 0.035, 0.35, 3.6], "900 K": [0.0036, 0.036, 0.37, 3.7]}, "c": {"300 K": [0.004, 0.04, 0.39, 3.2], "600 K": [0.0022, 0.022, 0.22, 1.9], "900 K": [0.0016, 0.016, 0.16, 1.4]}}, "fermi_level_below_the_valence_band_top_eV": {"300 K": [-0.18, -0.12, -0.06, 0.01], "600 K": [-0.4, -0.28, -0.16, -0.03], "900 K": [-0.63, -0.45, -0.27, -0.08]}, "conductivity_mass_in_electron_masses": {"300 K": [7.5, 7.5, 7.6, 7.9], "600 K": [8.5, 8.5, 8.5, 8.7], "900 K": [9.3, 9.3, 9.3, 9.5]}, "seebeck_mass_in_electron_masses": {"300 K": [9.0, 9.0, 8.9, 8.6], "600 K": [6.7, 6.7, 6.6, 6.3], "900 K": [4.9, 4.9, 4.9, 4.6]}, "highest_power_factor_over_relaxation_time_1e10_W_per_m_K2_s": {"300 K": 13, "600 K": 17, "900 K": 18}, "doping_at_that_power_factor_per_cm3": {"300 K": 1e+21, "600 K": 1e+21, "900 K": 1e+21}, "seebeck_coefficient_at_that_power_factor_microvolt_per_K": {"300 K": 188, "600 K": 231, "900 K": 243}, "gap_of_these_bands_eV": 2.15}, "ground_state": {"method": "r²SCAN", "program": "dft", "energy_above_hull_meV_per_atom": 99, "magnetic_order": "none"}, "notes_on_the_results": {"notes": ["The holes are so heavy that they may hop rather than move in bands, which the calculation assumes.", "The bands have a gap of 2.15 eV, against a gap of 2.41 eV without spin–orbit coupling.", "Within 0.3 eV of their top, the valence bands have maxima at the zone-boundary point k = (0.5, 0.5, 0) (one valley), at a point near k = (0.31, 0.99, 0.5) (2 valleys, 0.03 eV lower), at a point near k = (0.5, 0, 0) (2 valleys, in one spin–orbit branch, 0.04 eV lower) and at the zone-boundary point k = (0.5, 0.5, 0) (one valley, in one spin–orbit branch, 0.06 eV lower). Here k is in the reciprocal axes of the conventional cell. Valleys with a barrier of under 15 meV between them count as one. Where the coupling parts the spins, a valley that is named for a point may lie beside it. Where two bands cross, the interpolation can make the crossing look like a valley.", "The sums count the calculated bands' states within 1.2 eV of the band edges, with BoltzTraP2's limit on the Fermi function's argument (fd._FD_XMAX) set to 60. For the second set, our script finds the mean squared velocity at each energy in bins of 0.005 meV, on up to eight randomly shifted k-meshes.", "BoltzTraP2 interpolated the bands from 310 k-points that symmetry leaves distinct, and misses further points near the edges by about 2 meV. The crystal's lattice planes lie up to 11.2 Å apart, so each k-point near a band edge was put on a line of 12 across the zone, at right angles to those planes. As a check, the sums were repeated with lines of half as many, and with a Fourier series that is smoother from one line to the next, each time with other random shifts. That changes the given tables of Seebeck coefficients and conductivities by 5% or less, with a coefficient's size taken as at least 86 μV/K and at most 500.", "The highest power factor is sought among the dopings of 10¹⁷ to 10²¹ per cm³ that give the coefficient the carriers' own sign, and leave the Fermi level within 0.5 eV of the gap. At 300, 600 and 900 K it is still rising at one of those limits.", "The remaining notes are on the crystal's structure and ground state.", "Without spin–orbit coupling, a wide gap in r²SCAN of an oxide of Bi is typically within about 10% of the measured edge of absorption."]}, "run_times": {"this_property": ["r²SCAN+SOC single point with band energies, 3 runs (18 atoms, 40 k-points): from 39 s (bands at 34 k-points) to 1.9 min (bands at 115 k-points) on 16 vCPUs (Intel Xeon), summing to 3.8 min.", "r²SCAN+SOC single point with band energies (18 atoms, 40 k-points, bands at 183 k-points): 12 min on 16 vCPUs (Intel Xeon).", "BoltzTraP2, band interpolation and Boltzmann transport, 3 runs (18 atoms, 20 bands): from 24 s (196 irreducible k-points) to 28 s (310 irreducible k-points) on 4 vCPUs (AMD EPYC), summing to 79 s.", "BoltzTraP2, band interpolation and search for valleys (18 atoms, 20 bands, 133 irreducible k-points): 4 s on 4 vCPUs (Intel Xeon).", "Together these used 4.4 vCPU-hours."]}}